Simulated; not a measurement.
{"material": "amorphous Ca₀.₈Ta₀.₂O₁.₃ on GaN", "family": "amorphous insulators on GaN and silicon carbide", "design": {"channel": "GaN", "host": "Ca", "guest": "Ta", "share": 0.2, "nitrogen": 0}, "what": "one cell of amorphous Ca₀.₈Ta₀.₂O₁.₃", "formula": "Ca40Ta10O65", "method": "Quenched from the melt with the learned potential PET-MAD, which also gave the vibrations, and relaxed with its cell in r²SCAN (our DFT code). The gap with vibrations is from one snapshot, so its difference from the gap at rest is noisy. A gap is at Γ. It passes over one filled level for every 20 anions, and up to as many empty ones that are spread over fewer than ten atoms. Our DFT code is version 0.2.0, and VASP is version 6.6.1, in our patched build r10. PET-MAD gives forces in two ways, as the gradient of its energy and by a quicker direct prediction, which needn't agree with it. This cell was quenched with the gradient, and the glasses in the method's own check against measurements with the direct forces. The optical permittivity is from r²SCAN in VASP.", "check_against_measurements": {"summary": "Barriers for holes were compared with 18 photoemission values from three groups, mostly of simple oxides on GaN. A change of insulator within one group's values was 0.63 eV off, against 1.03 eV for predicting no change, but among the metal oxides alone it was hardly better than predicting no change. Barriers for electrons failed the same check (1.6 eV off, no better than no change), and oxynitrides, the interface's own dipole and the other properties are unchecked.", "properties": {"barrier for holes": {"bar": "missed, with an error in a change of 0.63 eV, where 0.5 was allowed and predicting no change gives 1.03", "least_change_taken_as_resolved": "0.65 eV"}}, "failed": {"barrier for electrons": "an error in a change of 1.63 eV, against a bar of 0.50 and 1.60 for predicting no change"}}, "known_limit": "Against 12 measured cases on GaN and SiC, ten of this method's conduction edges were within about 0.8 eV, as often high as low. MgO's was about 3 eV too low, and that of an oxide of Al and Ti 1.5 eV too high. So a change in the barrier for electrons between insulators was no better than predicting none.", "caveats": ["By our own rule, a cell is partly crystallised if its cations' strongest Bragg peak is over half a perfect crystal's. Glassy ones have 0.15 to 0.4 of it, and some lie between.", "The hybrid's gaps of these glasses can miss those of real films by about 2 eV either way. Silica's is 9.9 eV against a measured 8.9 (Afanas'ev and Stesmans, 2000), and MgO's barriers on GaN are 2.3 eV for holes and 0.1 for electrons, against a measured 1.2 and 2.8 (Supardan and colleagues, 2019)."], "quench_ps": 14.4, "partly_crystallised": false, "density_g_cm3": 4.235, "optical_permittivity_zz": 3.352, "gap_ev": {"r2scan": 3.789, "hse06": 4.769, "dielectric_dependent_pbe0": 5.924, "dielectric_dependent_pbe0_with_vibrations": 5.769}, "cations": {"Ca": {"anions_around": 5.625, "median_bond_angstrom": 2.355}, "Ta": {"anions_around": 5.2, "median_bond_angstrom": 1.932}}, "largest_force_left_ev_angstrom": 0.028, "structure_from_learned_potential": {"lattice_angstrom": [[12.064, 0.0, 0.0], [0.0, 12.064, 0.0], [0.0, 0.0, 12.064]], "sites_fractional": [["Ca", 0.7402, 0.4428, 0.8101], ["O", 0.165, 0.6864, 0.1192], ["O", 0.008, 0.8861, 0.0665], ["O", 0.17, 0.7085, 0.7901], ["O", 0.2727, 0.5005, 0.4014], ["O", 0.8075, 0.0293, 0.7768], ["Ca", 0.9021, 0.9427, 0.9056], ["Ca", 0.8266, 0.4815, 0.2408], ["O", 0.4295, 0.7455, 0.5889], ["Ca", 0.1069, 0.9278, 0.7034], ["O", 0.9412, 0.6358, 0.0053], ["O", 0.048, 0.2689, 0.62], ["Ca", 0.4188, 0.3517, 0.7157], ["Ca", 0.5588, 0.6982, 0.2311], ["Ta", 0.9629, 0.0053, 0.1627], ["O", 0.923, 0.7259, 0.5185], ["O", 0.8419, 0.037, 0.062], ["Ca", 0.252, 0.1026, 0.2542], ["Ta", 0.8074, 0.1848, 0.3755], ["O", 0.5812, 0.5711, 0.528], ["Ca", 0.04, 0.2814, 0.2556], ["Ca", 0.6505, 0.4265, 0.4266], ["O", 0.9451, 0.2402, 0.4215], ["O", 0.4415, 0.209, 0.6051], ["Ca", 0.3257, 0.7885, 0.7454], ["Ca", 0.033, 0.4586, 0.9939], ["O", 0.1955, 0.9576, 0.36], ["O", 0.6707, 0.3331, 0.96], ["O", 0.5962, 0.1335, 0.0637], ["O", 0.35, 0.9526, 0.1497], ["O", 0.9245, 0.3682, 0.1175], ["O", 0.2377, 0.4761, 0.9654], ["Ta", 0.963, 0.6013, 0.4194], ["O", 0.2282, 0.2711, 0.1041], ["Ca", 0.0996, 0.1278, 0.5071], ["Ca", 0.3293, 0.6424, 0.0288], ["O", 0.6324, 0.523, 0.2468], ["O", 0.8242, 0.5113, 0.4545], ["O", 0.9868, 0.9966, 0.5795], ["Ca", 0.6303, 0.0051, 0.8156], ["Ca", 0.3773, 0.0896, 0.7321], ["O", 0.9491, 0.7809, 0.8264], ["Ca", 0.7492, 0.6515, 0.5825], ["O", 0.4889, 0.9384, 0.4848], ["O", 0.7324, 0.2608, 0.4955], ["O", 0.9419, 0.9039, 0.2808], ["Ca", 0.0185, 0.6592, 0.6895], ["Ca", 0.5716, 0.7224, 0.9022], ["O", 0.8938, 0.3465, 0.7437], ["O", 0.7505, 0.8107, 0.938], ["Ca", 0.2903, 0.6645, 0.4875], ["Ca", 0.4345, 0.5019, 0.3184], ["Ca", 0.1637, 0.3984, 0.5045], ["Ca", 0.3647, 0.248, 0.4434], ["O", 0.4974, 0.3445, 0.3735], ["Ca", 0.5995, 0.496, 0.0663], ["O", 0.7285, 0.2747, 0.2684], ["O", 0.8643, 0.6626, 0.2981], ["Ca", 0.8933, 0.3652, 0.5539], ["Ca", 0.1484, 0.1347, 0.9641], ["Ca", 0.7756, 0.8443, 0.3553], ["O", 0.1868, 0.8032, 0.5727], ["Ca", 0.58, 0.1194, 0.5174], ["O", 0.3259, 0.0656, 0.926], ["O", 0.1871, 0.2387, 0.379], ["O", 0.7551, 0.0437, 0.4163], ["O", 0.4316, 0.114, 0.3295], ["O", 0.068, 0.2849, 0.8885], ["O", 0.6372, 0.8661, 0.2344], ["O", 0.4004, 0.3173, 0.9106], ["O", 0.421, 0.641, 0.8133], ["O", 0.032, 0.5235, 0.5478], ["O", 0.0521, 0.0345, 0.8465], ["O", 0.7158, 0.5824, 0.9402], ["O", 0.8328, 0.6068, 0.7544], ["Ta", 0.5541, 0.8566, 0.6032], ["Ca", 0.5433, 0.2308, 0.2402], ["O", 0.3377, 0.4877, 0.1568], ["Ta", 0.0626, 0.3601, 0.7554], ["Ca", 0.9426, 0.1411, 0.7391], ["Ca", 0.0528, 0.8589, 0.4491], ["O", 0.6085, 0.7248, 0.7052], ["O", 0.0141, 0.4766, 0.3181], ["Ta", 0.5456, 0.243, 0.9635], ["Ta", 0.837, 0.6823, 0.8958], ["O", 0.5693, 0.4707, 0.7338], ["O", 0.0549, 0.5065, 0.8069], ["O", 0.5296, 0.913, 0.9668], ["O", 0.5071, 0.6553, 0.0625], ["O", 0.6895, 0.8164, 0.5202], ["O", 0.541, 0.1669, 0.8302], ["O", 0.0922, 0.0903, 0.1448], ["O", 0.2312, 0.0456, 0.6289], ["Ca", 0.9847, 0.7318, 0.1778], ["Ca", 0.1015, 0.7612, 0.9486], ["O", 0.0892, 0.6914, 0.3536], ["O", 0.4641, 0.9173, 0.732], ["Ta", 0.5014, 0.5963, 0.6642], ["O", 0.2987, 0.8234, 0.9496], ["Ca", 0.2364, 0.8158, 0.2413], ["O", 0.3648, 0.5281, 0.6266], ["Ca", 0.1773, 0.5487, 0.2554], ["Ca", 0.4754, 0.9344, 0.3023], ["Ca", 0.3028, 0.9331, 0.5084], ["Ca", 0.678, 0.9434, 0.0773], ["O", 0.8976, 0.1375, 0.2407], ["O", 0.6351, 0.9932, 0.6367], ["O", 0.2155, 0.3743, 0.7064], ["O", 0.3863, 0.7353, 0.3127], ["Ca", 0.8104, 0.9517, 0.6017], ["Ta", 0.3806, 0.9421, 0.9981], ["O", 0.4812, 0.3323, 0.0958], ["Ca", 0.8043, 0.2297, 0.0933], ["Ca", 0.2506, 0.5433, 0.7856], ["Ta", 0.3242, 0.3744, 0.0483]]}, "structure_after_r2scan": {"lattice_angstrom": [[12.177, 0.338, 0.101], [0.338, 11.91, 0.244], [0.101, 0.244, 12.052]], "sites_fractional": [["Ca", 0.7493, 0.4493, 0.8158], ["O", 0.1707, 0.691, 0.1223], ["O", 0.0051, 0.8882, 0.0618], ["O", 0.1741, 0.7128, 0.7953], ["O", 0.278, 0.4797, 0.405], ["O", 0.8042, 0.0366, 0.7686], ["Ca", 0.8979, 0.9502, 0.905], ["Ca", 0.8263, 0.4868, 0.2409], ["O", 0.4261, 0.75, 0.5988], ["Ca", 0.0957, 0.9081, 0.7092], ["O", 0.9456, 0.6394, 0.0035], ["O", 0.054, 0.2624, 0.6176], ["Ca", 0.4262, 0.3422, 0.7124], ["Ca", 0.5595, 0.7058, 0.2304], ["Ta", 0.9631, 0.0071, 0.1601], ["O", 0.9123, 0.7286, 0.5092], ["O", 0.8404, 0.0463, 0.062], ["Ca", 0.254, 0.1047, 0.2528], ["Ta", 0.8084, 0.1842, 0.3767], ["O", 0.586, 0.5682, 0.5416], ["Ca", 0.0373, 0.2762, 0.2533], ["Ca", 0.6492, 0.4313, 0.4262], ["O", 0.9444, 0.233, 0.4219], ["O", 0.4259, 0.2061, 0.5953], ["Ca", 0.3275, 0.795, 0.7583], ["Ca", 0.0338, 0.456, 0.9888], ["O", 0.1972, 0.9534, 0.3644], ["O", 0.6771, 0.3373, 0.9608], ["O", 0.5941, 0.1377, 0.0583], ["O", 0.3531, 0.9519, 0.1545], ["O", 0.9248, 0.3721, 0.1171], ["O", 0.2284, 0.4801, 0.9696], ["Ta", 0.958, 0.5999, 0.4176], ["O", 0.2332, 0.2672, 0.1091], ["Ca", 0.1087, 0.1145, 0.5087], ["Ca", 0.3324, 0.643, 0.022], ["O", 0.6343, 0.5282, 0.2451], ["O", 0.8214, 0.5112, 0.4502], ["O", 0.9852, 0.993, 0.5784], ["Ca", 0.6297, 0.0146, 0.8131], ["Ca", 0.3699, 0.0808, 0.7237], ["O", 0.9501, 0.7882, 0.8204], ["Ca", 0.7487, 0.6489, 0.5848], ["O", 0.4779, 0.9432, 0.4923], ["O", 0.7332, 0.2608, 0.4963], ["O", 0.9418, 0.9016, 0.2783], ["Ca", 0.0232, 0.6622, 0.6821], ["Ca", 0.5717, 0.7352, 0.9022], ["O", 0.8975, 0.3488, 0.7407], ["O", 0.7507, 0.8218, 0.934], ["Ca", 0.298, 0.641, 0.4979], ["Ca", 0.4332, 0.509, 0.3058], ["Ca", 0.1427, 0.3879, 0.4873], ["Ca", 0.3587, 0.2709, 0.4316], ["O", 0.5053, 0.3483, 0.3714], ["Ca", 0.6042, 0.5026, 0.0647], ["O", 0.7293, 0.2788, 0.2677], ["O", 0.8632, 0.6635, 0.2921], ["Ca", 0.8894, 0.3592, 0.552], ["Ca", 0.1448, 0.1269, 0.959], ["Ca", 0.7761, 0.8425, 0.3577], ["O", 0.1696, 0.7731, 0.567], ["Ca", 0.5686, 0.1235, 0.5073], ["O", 0.3264, 0.0714, 0.9238], ["O", 0.1837, 0.2322, 0.3763], ["O", 0.7557, 0.0422, 0.4155], ["O", 0.434, 0.1253, 0.3227], ["O", 0.0741, 0.2873, 0.8851], ["O", 0.6363, 0.8719, 0.2388], ["O", 0.3989, 0.3273, 0.9101], ["O", 0.4237, 0.6393, 0.8247], ["O", 0.0202, 0.5181, 0.5512], ["O", 0.0487, 0.033, 0.8436], ["O", 0.7223, 0.5915, 0.9436], ["O", 0.8373, 0.6161, 0.7554], ["Ta", 0.5519, 0.8582, 0.6097], ["Ca", 0.5484, 0.2373, 0.2361], ["O", 0.3329, 0.4862, 0.1557], ["Ta", 0.0654, 0.3615, 0.7477], ["Ca", 0.9409, 0.1423, 0.7297], ["Ca", 0.0485, 0.8546, 0.4454], ["O", 0.6095, 0.7182, 0.7095], ["O", 0.02, 0.4684, 0.3257], ["Ta", 0.5501, 0.2552, 0.958], ["Ta", 0.8404, 0.6901, 0.8938], ["O", 0.5746, 0.4625, 0.749], ["O", 0.0553, 0.5083, 0.8009], ["O", 0.533, 0.92, 0.9745], ["O", 0.5047, 0.6637, 0.0655], ["O", 0.6842, 0.8178, 0.5229], ["O", 0.5434, 0.1856, 0.8227], ["O", 0.0936, 0.0846, 0.1421], ["O", 0.2367, 0.0031, 0.6427], ["Ca", 0.988, 0.7327, 0.1769], ["Ca", 0.1001, 0.7606, 0.9518], ["O", 0.0811, 0.6849, 0.3498], ["O", 0.4746, 0.9101, 0.7498], ["Ta", 0.5063, 0.5928, 0.6786], ["O", 0.3048, 0.8298, 0.9539], ["Ca", 0.2417, 0.8125, 0.2428], ["O", 0.3745, 0.5259, 0.6395], ["Ca", 0.1781, 0.5444, 0.2574], ["Ca", 0.4763, 0.9452, 0.3082], ["Ca", 0.2988, 0.8966, 0.5112], ["Ca", 0.6789, 0.9514, 0.0792], ["O", 0.9003, 0.1395, 0.2403], ["O", 0.6276, 0.9961, 0.6345], ["O", 0.2152, 0.3732, 0.6992], ["O", 0.385, 0.716, 0.3228], ["Ca", 0.8073, 0.9536, 0.6009], ["Ta", 0.3833, 0.9458, 0.0017], ["O", 0.4849, 0.3434, 0.0894], ["Ca", 0.8065, 0.2389, 0.0934], ["Ca", 0.2501, 0.5384, 0.7876], ["Ta", 0.3218, 0.3744, 0.0488]]}, "run_times": ["r²SCAN and HSE06 on the channel's crystal in our DFT code (4 atoms): 11 s on 16 vCPUs (Intel Xeon).", "melt and quench of the insulator on the channel with PET-MAD, 10 runs (292 atoms): 1,267 to 3,493 s each on 16 vCPUs (AMD EPYC, Intel Xeon).", "r²SCAN relaxation of the stack in our DFT code, 10 runs (382 atoms): 546 to 2,180 s each on 16 vCPUs (Intel Xeon).", "melt, quench and vibrations of the glass with PET-MAD, on its energy's gradient, 6 runs (115 atoms): 4,521 to 5,007 s each on 4 vCPUs (AMD EPYC).", "r²SCAN relaxation of the glass in our DFT code, 6 runs (115 atoms): 109 to 456 s each on 16 vCPUs (AMD EPYC, Intel Xeon).", "levels of the glass in our DFT code, once with HSE06 and twice with dielectric-dependent PBE0, 6 runs (115 atoms): 312 to 505 s each on 16 vCPUs (AMD EPYC, Intel Xeon)."]}